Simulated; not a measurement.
{"film": "amorphous In–Ga–Zn oxide (In:Ga:Zn = 1:3:2)", "defect": "one H in an oxygen vacancy", "method": "Plane-wave PAW DFT in VASP 6.6.1, with the potentials In_d, Ga_d_GW, Zn, O and H, at 450 eV, in a periodic amorphous cell of about 72 metal atoms, made self-consistent at the one k-point (¼, ¼, ¼). Each run begins with a rough one in PBEsol, which in a charged cell gives a BRMIX warning, as it starts from neutral atoms. Every run is a single point at a structure that r²SCAN relaxed in our DFT code, in a cell that a learned potential had quenched. A defect's structure is a minimum from a search about one site. It needn't be the lowest there, nor its charge the stable one. The cell has one defect for about 100 O, and a uniform background cancels any charge. Its O are matched to the perfect film's by the least movement, which also names any vacant site, and a distance from the defect is from the nearest of that site and its H. r²SCAN and LAK are meta-GGAs, and HSE06 is a screened hybrid. A hyperfine coupling, as ESR or ENDOR sees it, is between the cell's one unpaired electron and a nucleus, with the atoms at rest, scalar relativity and no spin–orbit coupling. It has an isotropic (Fermi contact) part and a dipolar one, and its principal values include both. The core's polarisation is included for O, and left out for the metals. The nuclear g-factors are 5.586 for ¹H, −0.758 for ¹⁷O, 1.231 for ¹¹⁵In, 1.344 for ⁶⁹Ga and 0.350 for ⁶⁷Zn, from PySCF's table. An atom's spin is that within its own sphere, so the atoms' spins add up to less than one, and H's small sphere holds only about 37% of a neutral H atom's. The spread is the share of the atoms over which the spin lies, by the participation ratio of their spins' sizes. The pattern's standard deviation is that in field of all the ESR lines together, resolved splittings included, from the couplings of all the cell's In, Ga and H, taken as those isotopes, over all directions, at a g of 2 and in a much greater field. It isn't one line's width, and where one nucleus gives most of it, ESR may see separate lines. In, Ga and Zn count as bonded to O within 2.65, 2.35 and 2.5 Å, and to H within 2.45, 2.2 and 2.25, and H to O within 1.3.", "film's_making": "The film is modelled by 8 cubic, periodic and stoichiometric cells of 168 atoms, with no surface and no hydrogen of their own. A learned potential cooled each from a melt, at 10 K/ps from 1,900 to 700 K, at no pressure. r²SCAN relaxed the cells to zero pressure, though a cube keeps a shear stress of about 1 GPa, and aged them: it put a vacancy (neutral, and +2) or a proton at each O, or a hydride beside each metal atom, relaxed, undid that and relaxed again, and kept any form that was over 0.04 eV lower with no O–O or metal–metal bond. A wider search can still find lower ones. A sputtered or ALD film isn't made so, and its structure may differ.", "known_errors": "Such a form is almost never the stable one, and many sites have none. Of about 2,100, 99% lay over the mean of the two neighbouring charges in HSE06, and a neutral H atom by 1.7 to 3.2 eV. In eight small radicals in r²SCAN, each element's largest principal values were on average within 3% of those of PySCF with all electrons. In another, whose spin lies in a p orbital of O, r²SCAN's isotropic part there was 50% too large, and HSE06's 4%. At a Zn with spin in its d shell, the core's term that is left out can exceed the isotropic coupling. In six defects' cells in r²SCAN, four k-points moved the largest isotropic coupling by at most 3%, though in three the gap closed, so a larger cell, which wasn't tried, might not hold the electron so. LAK's and HSE06's values are at r²SCAN's structure, and would differ at their own. No second code has repeated a film.", "lab_check": "Against the largest principal values at ten nuclei, of interstitial Zn in ZnSe, H in CaF₂, muonium in MgO and the radicals ZnH, GaO and InO, HSE06's median miss was 5%, with eight within 30%, which passes our bars of 15% and three quarters. r²SCAN's was 5%, and LAK's 6%. But the only Ga and In among them, in GaO and InO, were 46 and 68% too small in HSE06, 30 and 44% in r²SCAN, and 10 and 12% in LAK. We found no measured coupling of a vacancy, or in a film.", "series": "Hyperfine couplings: single H atoms in oxygen vacancies in amorphous In–Ga–Zn oxide (In:Ga:Zn = 1:3:2)", "cell": {"name": "cell 6, site 134", "atoms_with_no_defect": "In12 Ga36 Zn24 O96", "side_Å": 12.77, "film's_density_g/cm³": 5.48}, "charge": "0", "hydrogen_is": "H on metal", "metals_about_the_vacant_site_in_the_perfect_film": "Ga2Zn", "atoms_within_4_Å_of_the_defect_or_described_below,_by_their_numbers_in_this_cell,_xyz_in_Å": "the vacant site: -0.61 0.24 0.69; H 167: 0.00 0.00 0.00; Ga 15: -1.00 0.31 -1.16; Ga 16: -0.03 -1.01 1.67; Zn 53: -2.35 0.36 1.39; O 107: -2.60 1.06 -0.52; O 138: 1.77 -0.77 1.62; O 97: 1.36 2.29 0.04; O 146: -0.06 1.26 -2.42; O 164: -1.73 2.71 1.39; O 75: -0.60 -2.64 0.84; Ga 38: 0.16 2.91 1.34; O 99: 2.38 -0.89 -1.36; O 151: -1.97 -1.11 -1.78; O 159: 0.40 1.91 2.84; O 155: -3.25 -1.34 0.95; Ga 22: 1.30 2.36 -1.78; O 93: 0.09 -1.07 3.61; O 129: -2.73 0.76 3.25; Zn 67: -2.36 -2.58 -0.29; In 6: 3.22 -1.65 0.45; In 1: -0.85 0.84 4.30; In 7: -3.08 3.13 -0.18; Ga 36: 0.70 -3.92 0.06; Zn 55: -3.86 -0.20 -1.60", "electrons": "one more than O²⁻, OH⁻, H⁻ and H₂ need", "spin's_spread": {"r²SCAN": 0.04, "LAK": 0.04, "HSE06": 0.037}, "atom_with_the_most_spin_in_its_sphere": {"r²SCAN": "Ga 16", "LAK": "Ga 16", "HSE06": "Ga 16"}, "nuclei,_which_are_any_H_and_the_atoms_with_the_most_spin_or_contact_density": [{"nucleus": "¹H of atom 167", "neighbours_(and_how_many_O_each_metal_has)": "Ga at 1.56 Å (3 O), Ga at 1.95 Å (3 O); nearest O at 2.52 and 2.66 Å", "spin_in_s,_p_and_d": {"r²SCAN": "0.028 0.003 0.000", "LAK": "0.025 0.003 0.000", "HSE06": "0.026 0.003 0.000"}, "isotropic_coupling_MHz": {"r²SCAN": 111, "LAK": 99, "HSE06": 102}, "principal_values_MHz": {"r²SCAN": [103, 105, 125], "LAK": [90, 93, 113], "HSE06": [93, 96, 116]}}, {"nucleus": "⁶⁹Ga of atom 16", "neighbours": "O at 1.82, 1.92 and 1.95 Å; H at 1.95 Å; nearest metal Zn at 2.70 Å", "from_the_defect_Å": 1.69, "in_the_perfect_film": "O at 1.80, 1.82, 1.88 and 1.90 Å; nearest metal In at 3.11 Å", "moved_from_there_Å": 0.24, "spin_in_s,_p_and_d": {"r²SCAN": "0.116 0.100 0.009", "LAK": "0.119 0.103 0.008", "HSE06": "0.122 0.104 0.010"}, "isotropic_coupling_MHz": {"r²SCAN": 2271, "LAK": 2332, "HSE06": 2351}, "principal_values_MHz": {"r²SCAN": [2204, 2208, 2402], "LAK": [2259, 2264, 2474], "HSE06": [2281, 2285, 2487]}}, {"nucleus": "⁶⁷Zn of atom 53", "neighbours": "O at 1.95, 1.97, 2.05 and 2.43 Å; nearest metal Ga at 2.70 Å", "from_the_defect_Å": 1.87, "in_the_perfect_film": "O at 1.95, 1.99, 1.99, 2.10 and 2.33 Å; nearest metal Ga at 2.75 Å", "moved_from_there_Å": 0.23, "spin_in_s,_p_and_d": {"r²SCAN": "0.036 0.048 0.018", "LAK": "0.036 0.050 0.017", "HSE06": "0.039 0.050 0.016"}, "isotropic_coupling_MHz": {"r²SCAN": 164, "LAK": 156, "HSE06": 167}, "principal_values_MHz": {"r²SCAN": [152, 154, 184], "LAK": [144, 145, 178], "HSE06": [156, 157, 188]}}, {"nucleus": "¹⁷O of atom 93", "neighbours_(and_how_many_O_each_metal_has)": "Ga at 1.89 Å (4 O), Ga at 1.95 Å (3 O), In at 2.24 Å (6 O), In at 2.32 Å (6 O)", "from_the_defect_Å": 3.28, "in_the_perfect_film": "Ga at 1.90 Å (4 O), Ga at 1.91 Å (4 O), In at 2.23 Å (6 O), In at 2.47 Å (6 O)", "moved_from_there_Å": 0.14, "spin_in_s,_p_and_d": {"r²SCAN": "0.008 0.058 0.000", "LAK": "0.008 0.061 0.000", "HSE06": "0.008 0.056 0.000"}, "isotropic_coupling_MHz": {"r²SCAN": -71.6, "LAK": -72.7, "HSE06": -71.4}, "principal_values_MHz": {"r²SCAN": [-59.9, -60.1, -94.9], "LAK": [-61.2, -61.4, -95.5], "HSE06": [-59.6, -59.9, -94.6]}}, {"nucleus": "⁶⁹Ga of atom 15", "neighbours": "O at 1.83, 1.83 and 1.88 Å; H at 1.56 Å; nearest metal Zn at 2.88 Å", "from_the_defect_Å": 1.56, "in_the_perfect_film": "O at 1.81, 1.83, 1.83 and 1.88 Å; nearest metal Zn at 2.75 Å", "moved_from_there_Å": 0.16, "spin_in_s,_p_and_d": {"r²SCAN": "0.025 0.028 0.006", "LAK": "0.026 0.028 0.005", "HSE06": "0.025 0.028 0.006"}, "isotropic_coupling_MHz": {"r²SCAN": 497, "LAK": 493, "HSE06": 491}, "principal_values_MHz": {"r²SCAN": [477, 479, 536], "LAK": [474, 475, 531], "HSE06": [471, 472, 529]}}, {"nucleus": "¹⁷O of atom 75", "neighbours_(and_how_many_O_each_metal_has)": "Ga at 1.92 Å (3 O), Ga at 1.99 Å (4 O), Zn at 2.09 Å (5 O), In at 2.29 Å (5 O)", "from_the_defect_Å": 2.83, "in_the_perfect_film": "Ga at 1.88 Å (4 O), Ga at 2.00 Å (4 O), Zn at 2.12 Å (5 O), In at 2.29 Å (5 O)", "moved_from_there_Å": 0.06, "spin_in_s,_p_and_d": {"r²SCAN": "0.004 0.032 0.000", "LAK": "0.004 0.034 0.000", "HSE06": "0.005 0.031 0.000"}, "isotropic_coupling_MHz": {"r²SCAN": -40.2, "LAK": -40.6, "HSE06": -39.8}, "principal_values_MHz": {"r²SCAN": [-33.5, -33.6, -53.6], "LAK": [-33.9, -34.1, -53.8], "HSE06": [-33.1, -33.3, -53.2]}}, {"nucleus": "¹¹⁵In of atom 6", "neighbours": "O at 2.06, 2.07, 2.14, 2.16 and 2.34 Å; nearest metal In at 3.34 Å", "from_the_defect_Å": 3.65, "in_the_perfect_film": "O at 2.03, 2.03, 2.14, 2.15 and 2.47 Å; nearest metal Ga at 3.38 Å", "moved_from_there_Å": 0.08, "spin_in_s,_p_and_d": {"r²SCAN": "0.002 0.001 0.000", "LAK": "0.001 0.001 0.000", "HSE06": "0.001 0.001 0.000"}, "isotropic_coupling_MHz": {"r²SCAN": 50.8, "LAK": 38.7, "HSE06": 38.2}, "principal_values_MHz": {"r²SCAN": [49.5, 49.9, 53.0], "LAK": [37.3, 37.7, 40.9], "HSE06": [36.9, 37.2, 40.4]}}], "ESR_pattern's_standard_deviation_mT": {"whole": {"r²SCAN": 93.3, "LAK": 95.5, "HSE06": 96.2}, "without_the_nucleus_that_adds_most": {"r²SCAN": 21.5, "LAK": 20.8, "HSE06": 20.7}}, "run_times": ["r²SCAN single point with spin, and hyperfine couplings, in VASP (168 atoms): 1,450 s on 16 vCPUs (Intel Xeon).", "LAK single point with spin, and hyperfine couplings, in VASP (168 atoms): 1,197 s on 16 vCPUs (Intel Xeon).", "HSE06 single point with spin, and hyperfine couplings, in VASP (168 atoms): 3,806 s on 32 vCPUs (Intel Xeon)."]}